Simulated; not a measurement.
{"formula": "BaSnS2", "space_group": "P2_1/c", "property": "vacancy", "of": {"defect": "Sn vacancy", "charge": 0}, "method": {"name": "r²SCAN+rVV10 supercell, relaxed in a fixed cell", "program": "dft", "known_error": "In 25 pure metals the vacancy's energy was 0.3 eV from the measured one on average and up to 1.1 eV off, and five vacancies other than O's in compounds with a gap were 0.2 to 1.1 eV too low; no alloy or metallic compound was checked, and of magnetic compounds only two oxides, whose O vacancies were 0.3 and 0.9 eV too high."}, "notes": ["Only the neutral defect was calculated, though in a crystal with a gap a charged one may cost less.", "The values leave out spin–orbit coupling.", "The remaining notes are on the crystal's structure and ground state.", "The gap in r²SCAN+rVV10 is typically 20 to 30% too narrow, by our tests."], "values": {"formation_energy_with_its_atom_put_in_its_element_eV": null, "element_as": null, "change_of_net_moment_muB": null}, "structure": {"cell": {"a": 6.102, "b": 12.155, "c": 6.262, "beta": 97.26}, "sites": [["Ba", "4e", 0.063, 0.1188, 0.2594], ["Sn", "4e", 0.4527, 0.6317, 0.6979], ["S", "4e", 0.1311, 0.125, 0.7669], ["S", "4e", 0.4221, 0.6605, 0.1061]], "relaxed_in": "r²SCAN+rVV10", "starting_structure": "a measured one from the Crystallography Open Database"}, "ground_state": {"method": "r²SCAN+rVV10", "program": "dft", "energy_above_hull_meV_per_atom": 0, "magnetic_order": "none"}, "notes_on_the_results": {"notes": ["Its energy isn't settled. Of the 43 atoms over 5.1 Å away, it moves 2 by more than the 0.5 Å that is allowed. The largest such move is Sn's 0.78 Å, so the supercell may be too small for it, or the crystal unstable. In a supercell of 64 atoms that repeats every 12.5 Å, the calculation gave 1.86 eV for the vacancy, against grey Sn (space group Fd-3m). A lone vacancy's energy in this crystal may be very different, so nothing here counts as a value. A learned potential (PET-OMat) gave DFT its first guess. Three further starting structures for DFT had a new bond between two of the vacancy's anions. Those gave no clearly lower form."]}, "run_times": {"this_property": ["The learned potential PET-OMat, relaxations of a supercell with a vacancy (63 atoms, 1 defect position): 57 s on 16 vCPUs (AMD EPYC).", "r²SCAN+rVV10 relaxation in a fixed cell, 7 runs (5 k-points): from 25 s (64 atoms, 7 steps) to 2.1 min (63 atoms, 15 steps) on 16 vCPUs, summing to 7.3 min.", "r²SCAN+rVV10 single point, 15 runs: from 7 s (16 atoms, 48 k-points) to 77 s (63 atoms, 5 k-points, spin-polarised) on 16 vCPUs, summing to 8.6 min.", "r²SCAN+rVV10 single point (16 atoms, 20 k-points): 11 s on 4 vCPUs (Intel Xeon).", "Together these used 4.5 vCPU-hours.", "Its runs, timed or not, include those on the perfect crystal, but not any shared ones behind its element's energy."]}}